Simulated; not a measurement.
{"formula": "La2CuO4", "space_group": "I4/mmm", "property": "magnetic ordering temperature, exchange couplings and magnons", "method": {"name": "r²SCAN linear response, with a classical Monte Carlo", "program": "The DFT code and UppASD 6.0.2"}, "notes": ["The spins are turned slightly, with all the electrons free to relax, and the energy is mapped on E = −Σ J e·e over pairs of unit vectors, so a positive J favours parallel spins.", "The Curie–Weiss temperature is much rougher than an ordering temperature, and can have the wrong sign where couplings compete.", "A coupling's neighbours are the number of such pairs that an atom of its first site has, on average.", "With the same couplings, quantum spins S would have mean-field and Curie–Weiss temperatures (S + 1)/S times as large as these classical ones.", "The remaining notes are on the crystal's structure and ground state.", "A measured crystal that otherwise matches it is reported with a distortion to a lower symmetry, which the calculated one lacks.", "r²SCAN can choose the wrong magnetic order, or give one to a crystal that really has none."], "caution": "Some of these results are doubtful; see the notes after them.", "structure": {"cell": {"a": 3.778, "c": 13.206}, "sites": [["La", "4e", 0, 0, 0.3613], ["Cu", "2a", 0, 0, 0], ["O", "4c", 0, 0.5, 0], ["O", "4e", 0, 0, 0.1849]], "relaxed_in": "r²SCAN", "starting_structure": "a calculated one from the Materials Project"}, "values": {"neel_temperature_K": 261, "mean_field_temperature_K": 490, "curie_weiss_temperature_K": -242, "model_keeps_the_order": true, "magnon_bandwidth_meV": 509, "fastest_magnon_speed_km_per_s": 170, "mean_spins_with_what_they_induce_μB": {"Cu": 0.65}, "chief_couplings": [{"pair": "Cu–Cu", "distance_Å": 3.78, "neighbours": 4, "spins": "opposed", "J_meV": -21.4}, {"pair": "Cu–Cu", "distance_Å": 5.34, "neighbours": 4, "spins": "parallel", "J_meV": 8.8}, {"pair": "Cu–Cu", "distance_Å": 7.56, "neighbours": 4, "spins": "parallel", "J_meV": -1.2}, {"pair": "Cu–Cu", "distance_Å": 8.45, "neighbours": 8, "spins": "opposed", "J_meV": -1.3}]}, "measured": ["The measured magnetic order is antiferromagnetic, by neutron diffraction, on a powder, for the crystal whose published structure has space group Cmce (quoted by Tranquada, arXiv:cond-mat/0512115, 2005).", "The measured Néel temperature is 325 K, by neutron scattering, on an annealed single crystal, for the crystal whose published structure has space group Cmce (quoted by Tranquada, arXiv:cond-mat/0512115, 2005).", "The measured speed of spin waves is 129.1 km/s, by inelastic neutron scattering, on a single crystal, for the crystal whose published structure has space group Cmce (quoted by Mason, arXiv:cond-mat/9812287, 1998).", "A real order can be non-collinear, or repeat over a longer distance than any of the few arrangements that are calculated.", "Measured: Néel temperature 325 K (K2NiF4 type)."], "ground_state": {"method": "r²SCAN", "program": "dft", "energy_above_hull_meV_per_atom": 29, "magnetic_order": "antiferromagnetic"}, "notes_on_the_results": {"notes": ["In this calculation it is an insulator.", "All of one atom's couplings add up to: Cu +127 meV. In such a sum each counts as positive where it favours this order. The model fades them out between 7 and 14 Å, and each sum is of the faded ones, though the chief couplings are given whole. In the model, parallel spins lie 95 meV per spin above this order, with the structure held.", "In the model this order is stable against every small turn, so no spiral, canting or other order lies lower.", "In one direction its order has next to no stiffness, since its layers or chains are hardly coupled or since couplings cancel, and a lone layer or chain of such spins never quite orders. So the Monte Carlo's figure is only an estimate: the temperature at which the order spreads across the finite sample that was simulated, or across one of its layers. Whether and where the real crystal orders would depend on its anisotropy and on quantum fluctuations, which are left out.", "The magnons are from linear spin-wave theory without anisotropy. The long waves' speed in the slowest direction couldn't be settled.", "The response is on a k-mesh of 162 points, with a smearing of 0.05 eV.", "On Cu, r²SCAN's magnons are probably too high, as Sr₂CuO₂Cl₂'s are by nearly half.", "The remaining notes are on the crystal's structure and ground state.", "The crystal lies 29 meV per atom above another structure of this formula, one from the Materials Project in space group I4/mmm too but with its atoms arranged differently.", "Without a U, the gap in r²SCAN of a compound with moments on an open d shell can be several times too narrow."]}, "run_times": {"this_property": ["r²SCAN single point (14 atoms, 72 k-points, spin-polarised, light settings): 14 s on 4 vCPUs (AMD EPYC).", "r²SCAN single point with exchange couplings (14 atoms, 162 k-points, spin-polarised): 4.0 min on 16 vCPUs (Intel Xeon).", "UppASD, classical Heisenberg Monte Carlo temperature scan with the model's ground state and spin waves (2 spins and 118 couplings per cell, supercells of some thousands of spins): 4.8 min on 2 vCPUs (AMD EPYC).", "Together these used 74 vCPU-minutes."]}}